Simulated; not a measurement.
{"formula": "Nb2V4W5", "space_group": "P-1", "property": "electric field gradients and quadrupole couplings", "method": {"name": "r²SCAN", "program": "dft", "known_error": "In our tests on 74 crystals, 83 quadrupole couplings of various elements lay typically 10% from the measured ones, and within 25% four times in five, though small ones can be far off."}, "notes": ["The gradients are for atoms at rest. Vzz is the tensor's principal value of largest size. A coupling is the size of eQVzz/h, for the isotope's tabulated quadrupole moment Q (Stone, IAEA, INDC(NDS)-0833, 2021). A site's number counts its element's sites in the structure's order.", "Spin–orbit coupling is left out, which can move the gradients at and beside W. In our tests it moved some heavy elements' by next to nothing, and Bi's in Bi₂Se₃ by over half.", "We haven't compared a gradient at W1, W2 and W3 with measurement, so the known error doesn't cover it."], "caution": "Some of these results are doubtful; see the notes after them.", "values": {"sites": {"Nb": {"Vzz_1e21_V_per_m2": -5.42, "asymmetry": 0.39, "Vzz_axis": "at 74° to its shortest bond (to V)", "isotope": "93Nb", "quadrupole_coupling_size_MHz": 42.0, "highest_NQR_line_MHz": 6.9}, "V1": {"Vzz_1e21_V_per_m2": 1.3, "asymmetry": 0.67, "isotope": "51V", "quadrupole_coupling_size_MHz": 1.63, "highest_NQR_line_MHz": 0.333}, "V2": {"Vzz_1e21_V_per_m2": 0.73, "asymmetry": 0.8, "isotope": "51V", "quadrupole_coupling_size_MHz": 0.913, "highest_NQR_line_MHz": 0.182}, "W1": {"Vzz_1e21_V_per_m2": 4.01, "asymmetry": 0.52}, "W2": {"Vzz_1e21_V_per_m2": -6.59, "asymmetry": 0.94}, "W3": {"Vzz_1e21_V_per_m2": 5.64, "asymmetry": 0.92}}}, "structure": {"cell": {"a": 2.743, "b": 6.688, "c": 9.317, "alpha": 91.95, "beta": 95.37, "gamma": 97.67}, "sites": [["Nb", "2i", 0.0877, 0.8062, 0.455], ["V", "2i", 0.187, 0.6348, 0.9115], ["V", "2i", 0.2732, 0.4523, 0.3532], ["W", "1a", 0, 0, 0], ["W", "2i", 0.3715, 0.2824, 0.824], ["W", "2i", 0.4528, 0.0963, 0.2664]], "relaxed_in": "r²SCAN", "starting_structure": "a calculated one from the Alexandria database"}, "ground_state": {"method": "r²SCAN", "program": "dft", "energy_above_hull_meV_per_atom": 57, "magnetic_order": "none"}, "notes_on_the_results": {"notes": ["By Löwdin's projections, Nb's d orbitals hold 4.48 electrons, and dxy + dx²−y² − (dxz + dyz)/2 − dz² is +0.05, with z along the axis of Vzz. These counts move charge from anions to cations, so they compare only between sites with like neighbours, and to about 0.03 electron. A positive imbalance makes Vzz more positive, but uneven p orbitals, which aren't counted, often outweigh it.", "At V1, V2, W1, W2 and W3, a coarser mesh of k-points may change the gradient by up to a quarter, or by 0.04 × 10²¹ V/m² where it is small.", "Where the asymmetry is near 1, Vzz's sign and axis say little."]}, "run_times": {"this_property": ["r²SCAN single point with electric field gradients, 2 runs (11 atoms): 21 s (576 k-points) and 40 s (1,260 k-points) on 16 vCPUs (AMD EPYC).", "r²SCAN single point (11 atoms, 576 k-points): 29 s on 16 vCPUs (AMD EPYC).", "Together these used 24 vCPU-minutes."]}}